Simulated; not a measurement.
{"formula": "Cs3F5", "space_group": "Fdd2", "property": "magnetic ground state among collinear orders", "method": {"name": "r²SCAN", "program": "dft", "known_error": "On insulators without a U in our tests, it told rightly whether a magnet has a net moment or is an antiferromagnet in 124 of 135, missed measured ordered moments by 0.4 μB on average, and gave an order to 9 of 22 that really have none. Its competing phases and elements may have used any of our builds. Put on one zero, their energies agreed within 0.13 meV per atom in nine of ten, but about one magnetic run in fifty ended in another state."}, "notes": ["The moments are spins alone, and a site's is that within a sphere whose radius is about 0.4 of its atom's shortest bond.", "A label such as F1 counts that element's sites, in the structure's order.", "Where the moments lie on non-metals, the gap in r²SCAN can be far narrower than a hybrid functional's."], "caution": "Some of these results are doubtful; see the notes after them.", "structure": {"cell": {"a": 5.464, "b": 17.643, "c": 15.182}, "sites": [["Cs", "8a", 0, 0, 0], ["Cs", "16b", 0.03, 0.1639, 0.5203], ["F", "8a", 0, 0, 0.4254], ["F", "16b", 0.0575, 0.1383, 0.1151], ["F", "16b", 0.0427, 0.1888, 0.9108]], "relaxed_in": "r²SCAN", "starting_structure": "a calculated one from the Alexandria database"}, "values": {"magnetic_order": "antiferromagnetic", "kind_of_order_is_decided_in_this_method": false, "net_moment_μB_per_formula_unit": 0.0, "site_moments_μB": {"F1": [0.09, -0.09], "F2": [0.48, -0.48], "F3": [0.45, -0.45]}, "list_of_orders": [{"order": "the ground state's order (spins opposed in all of the F3–F3 pairs at 3.13 Å and half of the F2–F3 pairs at 3.23 Å)", "energy_meV_per_magnetic_atom": -0.3}, {"order": "parallel spins", "energy_meV_per_magnetic_atom": 0}, {"order": "spins opposed in all of the F3–F3 pairs at 3.13 Å and 3/4 of the F2–F3 pairs at 3.23 Å", "energy_meV_per_magnetic_atom": 0.1}]}, "ground_state": {"method": "r²SCAN", "program": "dft", "energy_above_hull_meV_per_atom": 48}, "notes_on_the_results": {"notes": ["By their coarse meshes of k-points, the list's energies can be several meV off.", "The lowest orders that were compared lie within 1 meV per magnetic atom of each other, so in this method the crystal would order only below about 10 K, if at all, unless other pairs of spins couple more strongly.", "The magnetic order is undecided, since the lowest states are too close to rank with confidence. One of them has a net moment of 2.0 μB per formula unit, and the values are for another. Spins are parallel out to 2.00 Å, and opposed in all of the F3–F3 pairs at 3.13 Å and in half of the F2–F3 pairs at 3.23 Å. The spins form (011) layers 1.4 to 2.8 Å apart, three up and three down.", "This is the lowest state found from 49 collinear starts. The list's distances and energies, per magnetic atom, are from rougher runs with fewer k-points, on the structure relaxed from parallel spins. With the full k-points, and relaxed only where that promised a gain, this state lies 0.3 meV per magnetic atom below parallel spins. Relaxing this order promised next to no gain, so its structure is the one to which the parallel start relaxed. The gap depends on the order: in r²SCAN and on the same k-points, another state, with a net moment of 2.0 μB per formula unit, has a gap that is 0.17 eV narrower. In the rougher runs, an opposed order at +0.5 meV per magnetic atom has a gap in r²SCAN that is 0.30 eV wider than parallel spins'. The list leaves out further states, from +0.2 up. The atoms that count as magnetic here are 4/5 of the F."]}}